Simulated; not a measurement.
{"formula": "PdPt3Cu2", "space_group": "P-3m1", "property": "plasma frequency and Fermi velocity", "method": {"name": "r²SCAN", "program": "The DFT code and BoltzTraP2 26.3.1", "known_error": "In our tests on 28 metals, its plasma frequencies missed the measured ones by 13% in the median and were mostly too high, most of all in the magnets Fe and FeSn, at 1.7 and 2.6 times the measured."}, "notes": ["BoltzTraP2 interpolated the bands from 1661 irreducible k-points. The sums over the Fermi surface are at 300 K, without spin–orbit coupling. The plasma frequency is Drude's, unscreened. All electrons are taken to have one mean free path λ, which isn't calculated. Correlations that make electrons heavier are left out.", "These are the figures of the magnetic order that is given, and can change much with that order."], "caution": "The crystal's structure or ground state is in some doubt; see the notes after the results.", "structure": {"cell": {"a": 2.727, "c": 13.155}, "sites": [["Pd", "1a", 0, 0, 0], ["Pt", "1b", 0, 0, 0.5], ["Pt", "2d", "1/3", "2/3", 0.1785], ["Cu", "2d", "1/3", "2/3", 0.6614]], "relaxed_in": "r²SCAN", "starting_structure": "a calculated one from the Open Quantum Materials Database"}, "values": {"plasma_frequency_eV": 6.69, "rms_fermi_velocity_1e5_m_per_s": 5.7, "resistivity_times_mean_free_path_1e-16_ohm_m2": 7.32, "lowest_plasma_frequency_eV": 4.22, "highest_plasma_frequency_eV": 7.63, "resistivity_times_mean_free_path_along_best_axis_1e-16_ohm_m2": 5.72, "resistivity_times_mean_free_path_along_worst_axis_1e-16_ohm_m2": 16.7, "spin_polarisation_of_current_percent": 0}, "ground_state": {"method": "r²SCAN", "program": "dft", "energy_above_hull_meV_per_atom": 7, "magnetic_order": "ferromagnetic", "kind_of_order_is_decided_in_this_method": false}, "notes_on_the_results": {"notes": ["The plasma frequency is 7.63 eV in the ab plane and 4.22 along c, with a root mean square of 6.69.", "The resistivity times λ is 5.72 × 10⁻¹⁶ Ω m² in the ab plane and 16.7 along c, with a harmonic mean of 7.32.", "The mean plasma frequency is 4.73 eV for the majority spin and 4.74 eV for the minority spin, which add in squares. In these sums the two spins have 0.26 and 0.48 states per eV and atom, with root-mean-square velocities of 6.76 and 5.03 × 10⁵ m/s. With one relaxation time, the current's spin polarisation is 0%.", "The remaining notes are on the crystal's structure and ground state.", "The magnetic order is undecided, since the lowest states are too close to rank with confidence. DFT often gives a metal weak moments that the real one lacks, so this one's may not be real."]}, "run_times": {"this_property": ["r²SCAN single point with band energies, 10 runs (6 atoms, 1,296 k-points, spin-polarised): from 15 s (bands at 101 k-points) to 25 s (bands at 320 k-points) on 16 vCPUs (AMD EPYC), summing to 3.3 min.", "BoltzTraP2, band interpolation and Boltzmann transport, 4 runs (6 atoms, 24 bands): from 34 s (231 irreducible k-points) to 56 s (1,661 irreducible k-points) on 4 vCPUs (AMD EPYC), summing to 2.8 min.", "Together these used 64 vCPU-minutes."]}}